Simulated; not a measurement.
{"formula": "K4Fe4(PO4)5", "space_group": "Cc", "property": "relaxed structure and formation energy", "method": {"name": "r²SCAN+U (U = 2.5 eV on Fe)", "program": "dft", "known_error": "On oxides and halides with a U in our tests, it missed measured formation enthalpies by 0.03 eV per atom and volumes by 1% on average. Its competing phases and elements may have used any of our builds. Put on one zero, their energies agreed within 0.13 meV per atom in nine of ten, but about one magnetic run in fifty ended in another state."}, "notes": ["A learned potential took the relaxation's first steps, and DFT finished it. No distortion of lower symmetry was looked for, except any that an order of spins or orbitals brings, so the crystal may be unstable against one.", "The hull is built from a list of measured and predicted phases of these elements, in the same method. Most of those were relaxed by a learned potential and then loosely by DFT, which in a few left the potential's cell as it was.", "The energies of the metals with a U, and of O₂, F₂ and Cl₂, each have a shift that is fitted to measured formation enthalpies.", "A label such as K1 counts that element's sites, in the structure's order.", "The formation energy is relative to bcc K, Fe's fitted energy, black P (measured enthalpies usually start from red P or else from white P, which lies higher) and O₂'s fitted energy.", "In our tests on oxides, the gap in r²SCAN with a U missed measured ones by 0.5 eV on average, and was about as often too wide as too narrow.", "r²SCAN+U can choose the wrong magnetic order, or give one to a crystal that really has none.", "With a U, an order of the d orbitals can distort a crystal far more than it really does."], "caution": "Some of these results are doubtful; see the notes after them.", "values": {"formation_energy_eV_per_atom": -2.344, "energy_above_hull_meV_per_atom": 0, "band_gap_eV": 0.66, "gap_is_direct": true, "least_direct_gap_eV": 0.66, "density_g_per_cm3": 3.14, "volume_Å3_per_atom": 13.7, "magnetic_order": "antiferromagnetic", "kind_of_order_is_decided_in_this_method": true, "net_moment_μB_per_formula_unit": 0.0, "dimensions_of_bonding": 3, "is_polar": true, "nearest_neighbours_Å": {"P–O": 1.51, "Fe–O": 1.9, "K–O": 2.68}, "neighbours": {"K1, K2 and K4": "9 O at 2.68 to 3.26 Å [more O from 3.55 Å]", "K3": "9 O at 2.68 to 3.13 Å [1 more O at 3.48 Å]", "Fe1": "5 O at 2.00 to 2.15 Å [FeO₅ trigonal bipyramid]", "Fe2, Fe3 and Fe4": "5 O at 1.90 to 2.02 Å [FeO₅ trigonal bipyramid]", "P1, P2, P3, P4 and P5": "4 O at 1.51 to 1.55 Å", "O1, O8, O14 and O15": "1 P at 1.52 to 1.54 Å, 1 Fe at 1.91 to 2.00 Å (P–O–Fe 144 to 159°) and 1 K at 2.82 to 2.97 Å", "O2, O3, O4, O5, O7, O9, O12, O17 and O20": "1 P at 1.51 to 1.55 Å, 1 Fe at 1.90 to 2.06 Å (P–O–Fe 127 to 142°) and 2 K at 2.86 to 3.26 Å", "O6, O10, O11, O13, O16, O18 and O19": "1 P at 1.51 to 1.55 Å, 1 Fe at 2.00 to 2.15 Å (P–O–Fe 136 to 148°) and 2 K at 2.68 to 2.91 Å"}, "shortest_distances_of_other_pairs_Å": {"K–P": 3.31, "K–K": 3.47, "K–Fe": 3.6, "Fe–Fe": 3.92}, "lowest_mixture_of_other_formulas": [{"formula": "K3Fe2(PO4)3", "space_group": "C2/c", "share_of_atoms": 0.606, "formation_energy_eV_per_atom": -2.378, "structure_is_from": "the Materials Project"}, {"formula": "KFe2(PO4)2", "space_group": "P2_1/c", "share_of_atoms": 0.394, "formation_energy_eV_per_atom": -2.292, "structure_is_from": "the Materials Project"}], "energy_above_that_mixture_meV_per_atom": 0}, "structure": {"cell": {"a": 13.766, "b": 13.724, "c": 9.572, "beta": 90.54}, "sites": [["K", "4a", 0, 0.049, 0], ["K", "4a", 0.0658, 0.3822, 0.0954], ["K", "4a", 0.1625, 0.3766, 0.5899], ["K", "4a", 0.2315, 0.0507, 0.5196], ["Fe", "4a", 0.2343, 0.19, 0.8448], ["Fe", "4a", 0.3029, 0.383, 0.2585], ["Fe", "4a", 0.4243, 0.1178, 0.2656], ["Fe", "4a", 0.4926, 0.3093, 0.8406], ["P", "4a", 0.0243, 0.1633, 0.6839], ["P", "4a", 0.1978, 0.1663, 0.1898], ["P", "4a", 0.2742, 0.4138, 0.9159], ["P", "4a", 0.366, 0.2514, 0.5488], ["P", "4a", 0.4462, 0.0818, 0.9205], ["O", "4a", 0, 0.2696, 0.7221], ["O", "4a", 0.0067, 0.3277, 0.3787], ["O", "4a", 0.0466, 0.1556, 0.5276], ["O", "4a", 0.1101, 0.1245, 0.7669], ["O", "4a", 0.1117, 0.1301, 0.2787], ["O", "4a", 0.1729, 0.1497, 0.0377], ["O", "4a", 0.2055, 0.3312, 0.8752], ["O", "4a", 0.2174, 0.2745, 0.2243], ["O", "4a", 0.2404, 0.4946, 0.3343], ["O", "4a", 0.2641, 0.4385, 0.0715], ["O", "4a", 0.2786, 0.2227, 0.6354], ["O", "4a", 0.2876, 0.1047, 0.2325], ["O", "4a", 0.3393, 0.3375, 0.4515], ["O", "4a", 0.3401, 0.093, 0.8791], ["O", "4a", 0.3805, 0.3901, 0.8793], ["O", "4a", 0.3996, 0.1631, 0.4611], ["O", "4a", 0.4358, 0.4028, 0.2154], ["O", "4a", 0.4526, 0.2838, 0.6427], ["O", "4a", 0.4603, 0.0622, 0.0774], ["O", "4a", 0.4917, 0.0058, 0.3422]], "relaxed_in": "r²SCAN+U (U = 2.5 eV on Fe)", "before_relaxation": {"source": "a calculated one from the Materials Project", "space_group": "P-42_1c", "cell": {"a": 9.969, "c": 9.638}, "sites": [["K", "8e", 0.0715, 0.3321, 0.0315], ["Fe", "8e", 0.0757, 0.8137, 0.711], ["P", "2a", 0, 0, 0], ["P", "8e", 0.0869, 0.7571, 0.3637], ["O", "8e", 0.0588, 0.8855, 0.9091], ["O", "8e", 0.0627, 0.2262, 0.3216], ["O", "8e", 0.0983, 0.728, 0.52], ["O", "8e", 0.1173, 0.1693, 0.6774], ["O", "8e", 0.1314, 0.6397, 0.785]]}}, "notes_on_the_results": {"notes": ["The crystal's relaxation began in space group P-42_1c with 66 atoms in the primitive cell, and didn't keep that symmetry.", "Through its 5 O, each Fe shares corners with 5 P. Through its 4 O, each P shares corners with 4 Fe. That count leaves out K.", "Another structure of this formula, one from the Materials Project in space group P2_12_12, lies 6 meV per atom above the crystal.", "Occupations of the d shells' natural orbitals, out of 1 for each spin, with U = 2.5 eV on Fe: Fe1, majority 1.00 × 3, 0.99 × 2 and minority 0.98, 0.10, 0.06, 0.05, 0.04; Fe3, majority 1.00, 0.99 × 4 and minority 0.23, 0.18, 0.13, 0.11, 0.09; Fe4, majority 1.00, 0.99 × 4 and minority 0.23, 0.18, 0.13, 0.11, 0.10; Fe2, majority 1.00 × 2, 0.99 × 3 and minority 0.22, 0.19, 0.14, 0.11, 0.09.", "The electrons with a U may settle in several states, and this is the lowest that a search found in this cell. The orbitals with a U have less symmetry than the starting structure, and the atoms were free to follow.", "The band gap is direct, at the zone-boundary point k = (1, 0, 0). The valence bands are as high at the zone-boundary point k = (0.5, 0.5, 0), to within 0.01 eV. The conduction bands are as low at the zone-boundary point k = (0.5, 0.5, 0), to within 0.01 eV. Here k is in the reciprocal axes of the conventional cell."]}, "run_times": {"relaxation_and_ground_state": ["The learned potential PET-OMat, first guess at the structure, which DFT may not use (66 atoms): 16 s on 4 vCPUs (Intel Xeon).", "r²SCAN+U single point, 13 runs (spin-polarised): from 69 s (66 atoms, 32 k-points, light settings) to 15 min (132 atoms, 18 k-points, light settings) on 16 vCPUs (AMD EPYC), summing to 80 min.", "r²SCAN+U single point, 25 runs (spin-polarised, light settings): from 9.8 min (66 atoms, 36 k-points) to 92 min (132 atoms, 16 k-points) on 32 vCPUs, summing to 11 h.", "r²SCAN+U search for the lowest filling of the orbitals, 2 runs (66 atoms, 4 k-points, spin-polarised, light settings): 86 s to 18 min each on 16 vCPUs (AMD EPYC).", "r²SCAN+U relaxation (66 atoms, 54 k-points, spin-polarised, 7 steps): 24 min on 16 vCPUs (AMD EPYC).", "r²SCAN+U relaxation (66 atoms, 54 k-points, spin-polarised, 4 steps): 26 min on 32 vCPUs (AMD EPYC).", "r²SCAN+U single point, 85 runs: from 22 s (66 atoms, 8 k-points, spin-polarised, light settings) to 9.1 min (66 atoms, 36 k-points, spin-polarised, light settings) on 16 vCPUs, summing to 2.5 h.", "r²SCAN+U single point, with its SCF unconverged, 24 runs (spin-polarised, light settings): from 9.6 min (66 atoms, 36 k-points) to 28 min (132 atoms, 18 k-points) on 16 vCPUs (AMD EPYC), summing to 6.7 h.", "r²SCAN+U relaxation, 9 runs (spin-polarised): from 2.7 min (66 atoms, 48 k-points, 2 steps) to 32 min (132 atoms, 32 k-points, 15 steps) on 16 vCPUs (AMD EPYC), summing to 2.4 h.", "r²SCAN+U relaxation, with its SCF unconverged (66 atoms, 54 k-points, spin-polarised, 1 step): 23 min on 16 vCPUs (AMD EPYC).", "r²SCAN+U search for the lowest filling of the orbitals, with its SCF unconverged (66 atoms, 4 k-points, spin-polarised, light settings): 52 min on 16 vCPUs (AMD EPYC).", "r²SCAN+U single point with band energies, 2 runs (66 atoms, 48 k-points, spin-polarised): 3.0 min (bands at 21 k-points) and 8.9 min (bands at 68 k-points) on 16 vCPUs.", "Together these used 618 vCPU-hours."]}}